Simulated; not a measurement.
{"formula": "CaSiTeO6", "space_group": "P312", "property": "relaxed structure and formation energy", "method": {"name": "r²SCAN", "program": "dft", "known_error": "On oxides and halides in our tests, it missed measured formation enthalpies by 0.07 eV per atom and volumes by 1% on average. Its competing phases and elements may have used any of our builds. Put on one zero, their energies agreed within 0.13 meV per atom in nine of ten, but about one magnetic run in fifty ended in another state."}, "notes": ["A learned potential took the relaxation's first steps, and DFT finished it. No distortion of lower symmetry was looked for, except any that an order of spins or orbitals brings, so the crystal may be unstable against one.", "The values with spin–orbit coupling rest on a further run, with no atom moved. All the others leave it out.", "The hull is built from a list of measured and predicted phases of these elements, in the same method. Most of those were relaxed by a learned potential and then loosely by DFT, which in a few left the potential's cell as it was.", "Our list of phases has no other structure of this formula, so none was compared.", "The gap in r²SCAN is typically 20 to 30% too narrow, by our tests."], "structure": {"cell": {"a": 4.921, "c": 5.077}, "sites": [["Ca", "1a", 0, 0, 0], ["Si", "1d", "1/3", "2/3", 0.5], ["Te", "1f", "2/3", "1/3", 0.5], ["O", "6l", 0.019, 0.3848, 0.7034]], "relaxed_in": "r²SCAN", "before_relaxation": {"source": "a calculated one, made by putting other elements into a structure from the Materials Project or the Crystallography Open Database and relaxing it with the learned potential PET-OMat", "space_group": "P312", "cell": {"a": 4.981, "c": 5.128}, "sites": [["Ca", "1a", 0, 0, 0], ["Si", "1d", "1/3", "2/3", 0.5], ["Te", "1f", "2/3", "1/3", 0.5], ["O", "6l", 0.0201, 0.3858, 0.7044]]}}, "values": {"formation_energy_eV_per_atom": -2.306, "energy_above_hull_meV_per_atom": 10, "cohesive_energy_eV_per_atom": 5.2, "band_gap_eV": 4.29, "gap_is_direct": false, "least_direct_gap_eV": 4.6, "density_g_per_cm3": 4.55, "volume_Å3_per_atom": 11.83, "magnetic_order": "none", "formation_energy_with_spin_orbit_eV_per_atom": -2.299, "band_gap_with_spin_orbit_eV": 4.29, "least_direct_gap_with_spin_orbit_eV": 4.61, "dimensions_of_bonding": 3, "is_polar": false, "nearest_neighbours_Å": {"Si–O": 1.8, "Te–O": 1.92, "Ca–O": 2.38}, "neighbours": {"Ca": "6 O at 2.38 Å [CaO₆ octahedron, angles 84 to 98°]", "Si": "6 O at 1.80 Å [SiO₆ octahedron, angles 84 to 96°]", "Te": "6 O at 1.92 Å [TeO₆ octahedron, angles 77 to 96°]", "O": "1 Si at 1.80 Å, 1 Te at 1.92 Å (Si–O–Te 99°) and 1 Ca at 2.38 Å"}, "shortest_distances_of_other_pairs_Å": {"Ca–Si": 3.81}, "lowest_mixture_of_other_formulas": [{"formula": "CaTeO4", "space_group": "Pbcn", "share_of_atoms": 0.667, "formation_energy_eV_per_atom": -1.963, "structure_is_from": "the Materials Project"}, {"formula": "SiO2", "space_group": "P3_221", "share_of_atoms": 0.333, "formation_energy_eV_per_atom": -3.021, "structure_is_from": "the Materials Project"}], "energy_above_that_mixture_meV_per_atom": 10}, "notes_on_the_results": {"notes": ["Through its 6 O, Ca shares corners with 6 Si and 6 Te. Through its 6 O, Si shares edges with 3 Te, and corners with 6 Ca. Through its 6 O, Te shares edges with 3 Si, and corners with 6 Ca.", "The formation energy is relative to fcc Ca, diamond Si, trigonal Te and O₂ molecules.", "No moments survive from a start with parallel spins.", "The band gap is indirect, from a point near k = (0.67, −0.33, 0.22) to Γ. The least direct gap lies at a point near k = (0, 0, 0.04). Here k is in the reciprocal axes of the conventional cell."]}, "run_times": {"relaxation_and_ground_state": ["The learned potential PET-MAD, first guess at the structure, which DFT may not use (9 atoms): 18 s on 4 vCPUs (AMD EPYC).", "r²SCAN single point, 3 runs (9 atoms): from 6 s (96 k-points, spin-polarised) to 15 s (8×8×8 k-mesh) on 4 vCPUs, summing to 27 s.", "r²SCAN relaxation (9 atoms, 96 k-points, 5 steps): 7 s on 4 vCPUs (AMD EPYC 9R45).", "r²SCAN single point with band energies, 2 runs (9 atoms, 96 k-points): 7 s (bands at 21 k-points) and 13 s (bands at 96 k-points) on 4 vCPUs (AMD EPYC).", "r²SCAN+SOC single point with band energies (9 atoms, 4×4×4 k-mesh, bands at 12 k-points): 12 s on 4 vCPUs (AMD EPYC).", "Together these used 5.6 vCPU-minutes."]}}